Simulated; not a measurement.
{"formula": "CaLa2Ni3Pt6", "space_group": "R-3m", "property": "magnetic ground state among collinear orders", "method": {"name": "r²SCAN", "program": "dft", "known_error": "On metals of V to Ni other than oxides and halides in our tests, it told rightly whether a magnet has a net moment or is an antiferromagnet in 82 of 96, made strong magnets' net moments 14% too large on average, and gave moments to 13 of 22 that have no magnetic order. Its competing phases and elements may have used any of our builds. Put on one zero, their energies agreed within 0.13 meV per atom in nine of ten, but about one magnetic run in fifty ended in another state."}, "notes": ["The moments are spins alone, and a site's is that within a sphere whose radius is about 0.4 of its atom's shortest bond.", "A label such as Ni1 counts that element's sites, in the structure's order.", "The values with spin–orbit coupling rest on a further run, with no atom moved and the spins started along c. All the others leave it out.", "Moments that are too large can reverse the polarisation's sign, as they do in iron.", "In our tests r²SCAN made most magnetic metals' net moments too large, a few by over half. A weak moment can be several times too large, and even a large one may not be real."], "caution": "Some of these results are doubtful; see the notes after them.", "values": {"magnetic_order": "ferromagnetic", "kind_of_order_is_decided_in_this_method": true, "net_moment_μB_per_formula_unit": 1.6, "magnetisation_T": 0.087, "site_moments_μB": {"La": -0.04, "Ni1": 0.26, "Ni2": 0.61, "Pt": 0.09}, "spin_polarisation_at_fermi_level_percent": -27, "with_spin_orbit": {"sizes_of_spin_moments_μB": {"Ni": {"from": 0.28, "to": 0.62}}, "net_spin_moment_μB_per_formula_unit": 1.67}, "without_it_on_the_same_k_points": {"sizes_of_spin_moments_μB": {"Ni": {"from": 0.29, "to": 0.63}}, "net_spin_moment_μB_per_formula_unit": 1.72}, "list_of_orders": [{"order": "parallel spins", "energy_meV_per_magnetic_atom": 0}, {"order": "another order (0.6 μB on only 2/3 of the Ni)", "energy_meV_per_magnetic_atom": 5.0}, {"order": "spins opposed in 2/3 of the Ni2–Ni2 pairs at 3.14 Å (0.5 μB on only 2/3 of the Ni)", "energy_meV_per_magnetic_atom": 45}, {"order": "spins opposed in 2/3 of the Ni2–Ni2 pairs at 3.14 Å (0.4 μB on only 2/3 of the Ni)", "energy_meV_per_magnetic_atom": 50}, {"order": "spins opposed in all of the Ni2–Ni2 pairs at 3.14 Å (0.4 μB on Ni)", "energy_meV_per_magnetic_atom": 55}]}, "structure": {"cell": {"a": 5.44, "c": 25.032}, "sites": [["Ca", "3a", 0, 0, 0], ["La", "6c", 0, 0, 0.1389], ["Ni", "3b", 0, 0, 0.5], ["Ni", "6c", 0, 0, 0.3326], ["Pt", "18h", 0.1668, 0.8332, 0.2527]], "relaxed_in": "r²SCAN", "starting_structure": "a calculated one from the Open Quantum Materials Database"}, "ground_state": {"method": "r²SCAN", "program": "dft", "energy_above_hull_meV_per_atom": 76}, "notes_on_the_results": {"notes": ["By their coarse meshes of k-points, the list's energies can be several meV off.", "The polarisation is averaged over about 0.1 eV, and is negative since it favours the minority spin.", "This is the lowest state found from 12 collinear starts. The list's distances and energies, per magnetic atom, are from rougher runs with fewer k-points, on the structure relaxed from parallel spins. With the full k-points, and relaxed only where that promised a gain, the best other state lies 6.2 meV per magnetic atom higher. The list leaves out further states, from +53 up. The atoms that count as magnetic here are 2/3 of the Ni."]}}